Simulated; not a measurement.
{"formula": "Ni6CuSb", "space_group": "P-6m2", "property": "magnetic moments under pressure", "method": {"name": "r²SCAN, from cells of slightly less and more volume with the shape and atoms relaxed, at 0 K", "program": "dft", "known_error": "In our tests of r²SCAN on three strongly magnetic metals, the net moment's fall with pressure was within 12% of the measured one in two of them, but three times too small in YFe₂, and in 29 crystals whose d ln m/d ln V was 1 or more, another meta-GGA found no magnetic order in half, and typically differed by a factor of two in the rest."}, "notes": ["The values leave out spin–orbit coupling."], "caution": "The crystal's structure or ground state is in some doubt; see the notes after the results.", "values": {"log_moment_slope_with_log_volume": 2.8, "hydrostatic_bulk_modulus_GPa": 189}, "structure": {"cell": {"a": 5.125, "c": 4.107}, "sites": [["Ni", "3j", 0.5082, 0.4918, 0], ["Ni", "3k", 0.8332, 0.1668, 0.5], ["Cu", "1a", 0, 0, 0], ["Sb", "1d", "1/3", "2/3", 0.5]], "relaxed_in": "r²SCAN", "starting_structure": "a calculated one from the Alexandria database"}, "ground_state": {"method": "r²SCAN", "program": "dft", "energy_above_hull_meV_per_atom": 64, "magnetic_order": "antiferromagnetic", "kind_of_order_is_decided_in_this_method": false}, "notes_on_the_results": {"notes": ["With 2% less and more volume (steps of 0.02 in ln V), and the shape and atoms relaxed, in the same magnetic order, the pressure changes by +3.98 and −3.59 GPa, which is a bulk modulus of 189 GPa. Each 1% of volume changes a by 0.34% and c by 0.31%.", "The integral of the spin density's size, which is 0.33 μB per atom, changes by −5.65% when squeezed and by +5.57% when stretched, so d ln m/d ln V is 2.80.", "The remaining notes are on the crystal's structure and ground state.", "The magnetic order is undecided, since the lowest states are too close to rank with confidence. DFT often gives a metal weak moments that the real one lacks, so this one's may not be real.", "In its magnetic order, a distortion strains the crystal by up to 0.3% and shifts atoms by up to 0.01 Å, which is averaged out in the structure that is given."]}, "run_times": {"this_property": ["r²SCAN relaxation in a fixed cell, 6 runs (16 atoms, 448 k-points, spin-polarised): from 49 s (2 steps) to 86 s (3 steps) on 16 vCPUs (AMD EPYC), summing to 6.5 min."]}}